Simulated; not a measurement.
{"formula": "SrCaRhCu", "space_group": "Amm2", "property": "relaxed structure and formation energy", "method": {"name": "r²SCAN", "program": "dft", "known_error": "On alloys and other crystals with few anions or none in our tests, it missed measured formation enthalpies by 0.05 eV per atom and volumes by 1.5% on average. Its competing phases and elements may have used any of our builds. Put on one zero, their energies agreed within 0.13 meV per atom in nine of ten, but about one magnetic run in fifty ended in another state."}, "notes": ["A learned potential took the relaxation's first steps, and DFT finished it. No distortion of lower symmetry was looked for, except any that an order of spins or orbitals brings, so the crystal may be unstable against one.", "The hull is built from a list of measured and predicted phases of these elements, in the same method. Most of those were relaxed by a learned potential and then loosely by DFT, which in a few left the potential's cell as it was.", "In our tests the cohesive energies of 22 transition metals missed by 0.4 eV per atom on average, and a compound carries its elements' errors in proportion.", "The states at the Fermi level are averaged over about 0.1 eV.", "The formation energy is relative to fcc Sr (ferromagnetic in r²SCAN, unlike the real metal; the moments lower that metal by about 8 meV per Sr atom), fcc Ca, fcc Rh and fcc Cu.", "Our list of phases has no other structure of this formula, so none was compared."], "values": {"formation_energy_eV_per_atom": -0.208, "energy_above_hull_meV_per_atom": 69, "cohesive_energy_eV_per_atom": 3.51, "band_gap_eV": 0.0, "states_at_fermi_level_per_eV_per_atom": 0.36, "unenhanced_sommerfeld_coefficient_mJ_per_K2_per_mol_of_atoms": 0.86, "density_g_per_cm3": 4.93, "volume_Å3_per_atom": 24.78, "magnetic_order": "none", "dimensions_of_bonding": 3, "is_polar": true, "nearest_neighbours_Å": {"Rh–Cu": 2.45, "Ca–Cu": 2.96, "Sr–Rh": 3.11}, "neighbours": {"Sr": "3 Rh (2 at 3.11 and 1 at 3.21 Å), 4 Cu at 3.18 Å and 6 Ca (2 at 3.74 and 4 at 3.84 Å)", "Ca": "3 Cu (2 at 2.96 and 1 at 3.41 Å), 4 Rh at 3.12 Å and 6 Sr (2 at 3.74 and 4 at 3.84 Å)", "Rh": "2 Cu at 2.45 Å (120° apart), 3 Sr (2 at 3.11 and 1 at 3.21 Å) and 4 Ca at 3.12 Å", "Cu": "2 Rh at 2.45 Å (120° apart), 3 Ca (2 at 2.96 and 1 at 3.41 Å) and 4 Sr at 3.18 Å"}, "lowest_mixture_of_other_formulas": [{"formula": "CaRhCu", "space_group": "Imma", "share_of_atoms": 0.516, "formation_energy_eV_per_atom": -0.35, "structure_is_from": "Alexandria"}, {"formula": "Sr6Rh", "space_group": "Pnma", "share_of_atoms": 0.292, "formation_energy_eV_per_atom": -0.149, "structure_is_from": "Alexandria"}, {"formula": "Ca2RhCu3", "space_group": "R-3m", "share_of_atoms": 0.156, "formation_energy_eV_per_atom": -0.259, "structure_is_from": "Alexandria"}, {"formula": "Ca5Rh2", "space_group": "C2/c", "share_of_atoms": 0.036, "formation_energy_eV_per_atom": -0.333, "structure_is_from": "Alexandria"}], "energy_above_that_mixture_meV_per_atom": 69}, "structure": {"cell": {"a": 4.241, "b": 4.279, "c": 10.925}, "sites": [["Sr", "2a", 0, 0, 0], ["Ca", "2b", 0.5, 0, 0.2816], ["Rh", "2a", 0, 0, 0.7066], ["Cu", "2b", 0.5, 0, 0.5941]], "relaxed_in": "r²SCAN", "before_relaxation": {"source": "a calculated one from the Alexandria database", "space_group": "Amm2", "cell": {"a": 4.274, "b": 4.278, "c": 11.044}, "sites": [["Sr", "2a", 0, 0, 0], ["Ca", "2b", 0.5, 0, 0.2814], ["Rh", "2a", 0, 0, 0.7094], ["Cu", "2b", 0.5, 0, 0.5914]]}}, "notes_on_the_results": {"notes": ["No lower state came from starting with parallel or opposed spins."]}, "run_times": {"relaxation_and_ground_state": ["The learned potential PET-MAD, first guess at the structure, which DFT may not use (4 atoms): 23 s on 4 vCPUs (Intel Xeon).", "r²SCAN single point, 10 runs: from 7 s (4 atoms, 320 k-points, light settings) to 27 s (8 atoms, 160 k-points, spin-polarised, light settings) on 4 vCPUs (AMD EPYC), summing to 2.4 min.", "r²SCAN single point, 2 runs (8 atoms, spin-polarised, light settings): 14 s (192 k-points) and 17 s (224 k-points) on 16 vCPUs (AMD EPYC).", "r²SCAN relaxation (4 atoms, 420 k-points, 4 steps): 21 s on 4 vCPUs (AMD EPYC).", "r²SCAN relaxation (4 atoms, 2,048 k-points, 5 steps): 24 s on 16 vCPUs (AMD EPYC).", "r²SCAN single point with band energies (4 atoms, 480 k-points, bands at 347 k-points): 17 s on 4 vCPUs (AMD EPYC).", "Together these used 28 vCPU-minutes."]}}